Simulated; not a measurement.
{"formula": "HoPO4", "space_group": "I4_1/amd", "property": "relaxed structure and ground state", "method": {"name": "PBEsol", "program": "our DFT code", "in_general": "The crystal is relaxed with density functional theory in our DFT code, a plane-wave PAW code, using PBEsol, a GGA functional, with spin. DFT starts from a learned potential's guess (PET-MAD or PET-OMat) where that lies near the starting structure, and from the starting structure too where the guess goes far. A few collinear magnetic orders are tried wherever a moment survives, and the relaxation keeps the starting symmetry unless such an order lowers it. All this is at 0 K, for perfectly ordered crystals, without zero-point energy, spin–orbit coupling, a Hubbard U or long-range dispersion forces.", "caveats": ["Holding 4f in the core can leave false steps in formation energy against La and Lu, which keep it in the valence. We haven't measured them in PBEsol. A frozen 4f shell overstates the lanthanides' contraction. In our r²SCAN tests against measured cells, insulators' volumes were typically 2% too large with Pr or Nd and 1 to 2% too small with Dy to Tm, against 0.5% too large with Y, La or Lu.", "Our PAW files hold the 4f electrons of Ho in the core, as those of a trivalent ion, so its 4f moments and levels are left out unless a method treats that shell by name."]}, "notes": ["Ho is calculated as trivalent, with its 4f electrons held in the core, so their moment and levels are left out. Its PAW file is pslibrary's, regenerated by Quantum ESPRESSO 7.5's atomic code with an added f projector that was set by agreement with VASP.", "Holding 4f in the core can leave false steps in formation energy against La and Lu, which keep it in the valence. We haven't measured them in PBEsol. A frozen 4f shell overstates the lanthanides' contraction. In our r²SCAN tests against measured cells, insulators' volumes were typically 2% too large with Pr or Nd and 1 to 2% too small with Dy to Tm, against 0.5% too large with Y, La or Lu."], "values": {"volume_Å3_per_atom": 11.7, "density_g_per_cm3": 6.15, "formation_energy_eV_per_atom": -3.141, "band_gap_eV": 6.05, "least_direct_gap_eV": 6.05, "magnetic_order_without_4f_moments": "none"}, "structure": {"origin_choice": 2, "cell": {"a": 6.857, "c": 5.975}, "sites": [["Ho", "4a", 0, 0.75, 0.125], ["P", "4b", 0, 0.25, 0.375], ["O", "16h", 0, 0.0739, 0.2128]], "relaxed_in": "PBEsol", "starting_structure": "a measured one from the Crystallography Open Database", "before_relaxation": {"space_group": "I4_1/amd", "origin_choice": 2, "cell": {"a": 6.877, "c": 6.018}, "sites": [["Ho", "4a", 0, 0.75, 0.125], ["P", "4b", 0, 0.25, 0.375], ["O", "16h", 0, 0.0757, 0.2165]]}}, "measured": ["Measured at an unlisted temperature: a = 6.877 Å and c = 6.018 Å (Ni et al., American Mineralogist 80, 21, 1995; COD 9001657). The relaxed volume is 1.3% smaller. In the measured cell, the relaxed fractional coordinates put every atom within 0.03 Å of its measured place."], "notes_on_the_results": {"notes": ["Relaxed HoPO₄: space group I4_1/amd, 12 atoms in the primitive cell, 11.70 Å³ per atom, 6.15 g/cm³", "Neighbours: Ho has 8 O (4 at 2.28 and 4 at 2.35 Å) [distorted HoO₈ triangular dodecahedron]. P has 4 O at 1.55 Å. O has 1 P at 1.55 Å and 2 Ho at 2.28 and 2.35 Å. The shortest Ho–Ho distance is 3.74 Å.", "Formation energy: −3.141 eV per atom, from hcp Ho (space group P6_3/mmc), black P (space group Cmce; measured enthalpies start from red P or else from white P, which lies higher) and O₂ molecules.", "Magnetism: no moments survive from a start with parallel spins. Ho's 4f moment is left out, since its 4f electrons are held in the core.", "Band gap (PBEsol): 6.05 eV, direct, at Γ."]}, "run_times": {"this_calculation": ["Our DFT code, PBEsol single point, 2 runs (12 atoms): 9 s (256 k-points) and 10 s (4×4×4 k-mesh, spin-polarised) on 4 vCPUs (Intel Xeon).", "Our DFT code, PBEsol relaxation (12 atoms, 4×4×4 k-mesh, 6 steps): 21 s on 4 vCPUs (Intel Xeon).", "Our DFT code, PBEsol single point with band energies, 2 runs (12 atoms, 4×4×4 k-mesh): 5 s (bands at 3 k-points) and 6 s (bands at 50 k-points) on 4 vCPUs (Intel Xeon).", "Together these used 3.4 vCPU-minutes."]}}